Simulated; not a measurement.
{"formula": "NpSnBr5", "space_group": "P2_1/m", "property": "magnetic ground state among collinear orders", "method": {"name": "r²SCAN+rVV10", "program": "dft", "known_error": "On compounds of Ce, Yb and the actinides in our tests, it told rightly whether a magnet has a net moment or is an antiferromagnet in 29 of 41, and gave moments to 30 of 43 that have no magnetic order."}, "notes": ["The moments are spins alone, and a site's is that within a sphere whose radius is about 0.4 of its atom's shortest bond.", "The values with spin–orbit coupling rest on a further run, with no atom moved and the spins started along c. All the others leave it out. A small change in an actinide's spin doesn't show that the coupling matters little.", "A partly filled 5f shell has several states in r²SCAN, and a calculation can end in one that is up to 0.1 eV per atom above the lowest, with another gap and another ranking of the magnetic orders.", "The moments on neptunium are the spins alone, without the orbital moment, which opposes the spin and is usually as large or larger. The real moments on neptunium, and their order, may be quite different, or they may vanish.", "r²SCAN puts the filled 5f levels of neptunium too high and the empty ones too low, so the real gap may be much wider than r²SCAN's, as it was by 1.5 to 2 eV in our tests of three dioxides.", "With spin–orbit coupling a gap in r²SCAN+rVV10 is usually too narrow, so it needn't be nearer the real one than the gap without."], "caution": "Some of these results are doubtful; see the notes after them.", "structure": {"cell": {"a": 7.755, "b": 4.343, "c": 13.476, "beta": 89.19}, "sites": [["Np", "2e", 0.0832, 0.25, 0.1531], ["Sn", "2e", 0.5829, 0.25, 0.6367], ["Br", "2e", 0.1378, 0.25, 0.7797], ["Br", "2e", 0.1414, 0.25, 0.373], ["Br", "2e", 0.4465, 0.25, 0.1746], ["Br", "2e", 0.6587, 0.25, 0.4298], ["Br", "2e", 0.81, 0.25, 0.9879]], "relaxed_in": "r²SCAN+rVV10", "starting_structure": "a calculated one from the Alexandria database"}, "values": {"magnetic_order": "ferromagnetic", "kind_of_order_is_decided_in_this_method": false, "net_moment_μB_per_formula_unit": 4.0, "magnetisation_T": 0.21, "site_moments_μB": {"Np": 3.72}, "with_spin_orbit": {"sizes_of_spin_moments_μB": {"Np": 3.59}, "net_spin_moment_μB_per_formula_unit": 3.88}, "without_it_on_the_same_k_points": {"sizes_of_spin_moments_μB": {"Np": 3.72}, "net_spin_moment_μB_per_formula_unit": 4.0}, "list_of_orders_from_another_structure_or_filling": [{"order": "spins opposed in none of the Np–Np pairs at 4.34 Å, all at 4.85 Å, all at 7.75 Å and none at 9.67 Å", "energy_meV_per_magnetic_atom": -3.8}, {"order": "spins opposed in none of the Np–Np pairs at 4.34 Å, all at 4.85 Å, none at 7.75 Å and none at 9.67 Å", "energy_meV_per_magnetic_atom": -2.7}, {"order": "spins opposed in none of the Np–Np pairs at 4.34 Å, none at 4.85 Å, all at 7.75 Å and all at 9.67 Å", "energy_meV_per_magnetic_atom": -2.2}, {"order": "spins opposed in none of the Np–Np pairs at 4.34 Å, all at 4.85 Å, none at 7.75 Å and all at 9.67 Å", "energy_meV_per_magnetic_atom": -1.6}, {"order": "spins opposed in all of the Np–Np pairs at 4.34 Å, half at 4.85 Å, all at 7.75 Å and half at 9.67 Å", "energy_meV_per_magnetic_atom": -1.3}, {"order": "parallel spins", "energy_meV_per_magnetic_atom": 0}]}, "ground_state": {"method": "r²SCAN+rVV10", "program": "dft", "energy_above_hull_meV_per_atom": 57}, "notes_on_the_results": {"notes": ["By their coarse meshes of k-points, the list's energies can be several meV off.", "The runs in the list of orders had another structure, spin state or filling of the orbitals than the ground state, so their energies don't measure the coupling of its spins.", "This is the lowest state found from 15 collinear starts. The list's distances and energies, per Np, are from rougher runs with fewer k-points, on the structure relaxed from parallel spins. With the two compared states relaxed and with the full k-points, the best other state lies 252 meV per Np higher. The list leaves out further states, from −1.1 up.", "Its orders lie further apart than couplings of spins could put them, mostly by their fillings of the 5f orbitals, so the order is in doubt."]}}